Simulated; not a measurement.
{"formula": "ReClF3", "space_group": "P-1", "property": "electric field gradients and quadrupole couplings", "method": {"name": "r²SCAN+rVV10", "program": "dft", "known_error": "In our tests on 74 crystals, 83 quadrupole couplings of various elements lay typically 10% from the measured ones, and within 25% four times in five, though small ones can be far off."}, "notes": ["The gradients are for atoms at rest. Vzz is the tensor's principal value of largest size. A coupling is the size of eQVzz/h, for the isotope's tabulated quadrupole moment Q (Stone, IAEA, INDC(NDS)-0833, 2021). A site's number counts its element's sites in the structure's order. The gradients are calculated with harder PAW data than usual, which can change the gradients at elements other than Re by about a tenth.", "Spin–orbit coupling is left out, which can move the gradients at and beside Re. In our tests it moved some heavy elements' by next to nothing, and Bi's in Bi₂Se₃ by over half.", "The remaining notes are on the crystal's structure and ground state.", "The gap of a halide in r²SCAN+rVV10 is typically 25 to 35% too narrow, by our tests."], "caution": "Some of these results are doubtful; see the notes after them.", "structure": {"cell": {"a": 5.504, "b": 5.347, "c": 5.943, "alpha": 94.33, "beta": 103.42, "gamma": 89.03}, "sites": [["Re", "2i", 0.2031, 0.0485, 0.0707], ["Cl", "2i", 0.1767, 0.2616, 0.3961], ["F", "2i", 0.21, 0.3329, 0.9123], ["F", "2i", 0.3003, 0.7571, 0.2171], ["F", "2i", 0.3461, 0.8868, 0.8284]], "relaxed_in": "r²SCAN+rVV10", "starting_structure": "a guess, made by putting other elements into another crystal's structure, and relaxing or resizing it with learned potentials"}, "values": {"sites": {"Re": {"Vzz_1e21_V_per_m2": 25.2, "asymmetry": 0.93, "Vzz_axis": "at 82° to its shortest bond (to F)", "isotope": "187Re", "quadrupole_coupling_size_MHz": 1181, "highest_NQR_line_MHz": 316}, "Cl": {"Vzz_1e21_V_per_m2": 12.1, "asymmetry": 0.89, "isotope": "35Cl", "quadrupole_coupling_size_MHz": 23.9, "highest_NQR_line_MHz": 13.4}, "F1": {"Vzz_1e21_V_per_m2": 9.09, "asymmetry": 0.77}, "F2": {"Vzz_1e21_V_per_m2": 9.22, "asymmetry": 0.69}, "F3": {"Vzz_1e21_V_per_m2": 10.2, "asymmetry": 0.32}}}, "ground_state": {"method": "r²SCAN+rVV10", "program": "dft", "energy_above_hull_meV_per_atom": 1, "magnetic_order": "none"}, "notes_on_the_results": {"notes": ["By Löwdin's projections, Re's d orbitals hold 4.89 electrons, and dxy + dx²−y² − (dxz + dyz)/2 − dz² is −0.81, with z along the axis of Vzz. These counts move charge from anions to cations, so they compare only between sites with like neighbours, and to about 0.03 electron. A positive imbalance makes Vzz more positive, but uneven p orbitals, which aren't counted, often outweigh it.", "Where the asymmetry is near 1, Vzz's sign and axis say little.", "The remaining notes are on the crystal's structure and ground state.", "The crystal's relaxation moved far from the starting structure."]}, "run_times": {"this_property": ["r²SCAN+rVV10 single point with electric field gradients (10 atoms, 252 k-points, 800 eV cutoff): 29 s on 16 vCPUs (Intel Xeon).", "r²SCAN+rVV10 single point (10 atoms, 252 k-points): 6 s on 16 vCPUs (AMD EPYC).", "Together these used 9.3 vCPU-minutes."]}}